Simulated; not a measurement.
{"formula": "Sr2Bi2O5", "space_group": "Pnma", "property": "the band gap in the modified Becke–Johnson potential, a semilocal stand-in for a hybrid", "method": {"name": "the mBJ potential, starting from the crystal as relaxed in r²SCAN", "program": "VASP 6.6.1", "run_in": "mBJ", "in_general": "Tran and Blaha's potential (2009) is made for gaps. It is self-consistent on the ground state's structure and magnetic order, without spin–orbit coupling. In our tests against measured gaps, it erred by 0.2 eV without bias for 29 common s–p semiconductors, where r²SCAN was 0.55 too low. mBJ averaged 0.7 too low for wide-gap insulators, 0.4 for empty d shells and 1.3 for copper(I). Open d shells can be far off. VASP gives the potential and its levels, and our own scripts find the band edges.", "caveats": ["The authors of mBJ fitted its two parameters to the measured band gaps of 23 solids, and this crystal may have been among them.", "It has also been described in Cmcm. This is the ordered structure in its subgroup Pnma."]}, "structure": {"cell": {"a": 14.389, "b": 6.184, "c": 7.671}, "sites": [["Sr", "4c", 0.0533, 0.25, 0.1233], ["Sr", "4c", 0.0661, 0.25, 0.6267], ["Bi", "4c", 0.3089, 0.25, 0.3691], ["Bi", "4c", 0.3162, 0.25, 0.8837], ["O", "4c", 0.2582, 0.25, 0.6283], ["O", "8d", 0.0863, 0.5102, 0.3674], ["O", "8d", 0.0928, 0.511, 0.8821]], "relaxed_in": "r²SCAN", "starting_structure": "a calculated one from the Materials Project"}, "values": {"band_gap_in_mBJ_in_eV": 2.99, "excess_of_the_least_direct_gap_over_the_band_gap_in_mBJ_in_eV": 0.07}, "notes_on_the_results": {"notes": ["Band gap in mBJ, by VASP, on the structure that r²SCAN gave: 2.99 eV, indirect, from Γ to a point near k = (0, 0.3, 0). The least direct gap is 3.06 eV, at a point near k = (0, 0.23, 0). Here k is in the reciprocal axes of the conventional cell.", "The potential's strength c, which follows from the cell's mean of |∇ρ|/ρ, is 1.38. Becke and Johnson's own potential has c = 1.", "Band gap in r²SCAN itself, by our DFT code in the ground state: 2.67 eV, indirect, from Γ to a point near k = (0, 0.27, 0)."]}, "run_times": {"this_calculation": ["VASP, mBJ ground state and band-edge search (36 atoms, 18 k-points): 37 min on 16 vCPUs (AMD EPYC)."]}}